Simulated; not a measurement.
{"formula": "Ba6InAl", "space_group": "I4/mmm", "property": "orbital make-up of the electronic states", "method": {"name": "r²SCAN, with Löwdin's projections of the states", "program": "our DFT code", "known_error": "In our tests on 61 crystals, our DFT code and VASP agreed within 0.05 eV on a centre and 1 point on a share nine times in ten, but another choice of orbitals often changes a share by 10 to 60% of itself, and typically moves a centre by 0.1 eV, or by 0.3 for an early metal's d and 0.7 for a metal's p."}, "notes": ["Our DFT code projects the states on free atoms' orbitals, made orthogonal by Löwdin's method, and our own script averages over energy, so counts and shares are approximate.", "A shell's centre is the mean energy of the middle 80% of its filled states, over all its element's atoms, and its marks are the means around their 10% and 90% points. Its count includes its share of the bonds, so a formally empty shell has one too.", "Energies are from the Fermi level, and states are counted down to −17 eV. A shell may have gaps between its marks, so its centre is a mean and needn't be a level. Weight in a distant band can pull a mark far out, and the centre too.", "Densities of states are of both spins, and are converged to about 5%, except beside narrow peaks and in dips. Those at the Fermi level are averaged over about 0.1 eV, so beside a steep edge they take in its tail.", "The rest of the states lies in shells that aren't named, such as most elements' outer s, or in no orbital, as between the atoms. Most metals' empty p shells aren't projected on, so their neighbours' counts and shares take in part of that weight.", "The empty d shell of Ba is projected on for the shares, and not for the counts.", "The d shell of Ba is wide enough to take in part of the neighbours' states, so its weight at the Fermi level can be too high.", "These states are calculated without spin–orbit coupling, which would split Ba 5p and In 5p."], "caution": "The crystal's structure or ground state is in some doubt; see the notes after the results.", "structure": {"cell": {"a": 6.06, "c": 22.768}, "sites": [["Ba", "4e", 0, 0, 0.2488], ["Ba", "8g", 0, 0.5, 0.0858], ["In", "2a", 0, 0, 0], ["Al", "2b", 0, 0, 0.5]], "relaxed_in": "r²SCAN", "starting_structure": "a calculated one from the Alexandria database"}, "values": {"filled_shells": {"Ba 5p": {"electrons_per_atom": 6.0, "centre_eV": -14.58, "lower_mark_eV": -15.1, "upper_mark_eV": -14.2}, "In 5s": {"electrons_per_atom": 1.7, "centre_eV": -5.07, "lower_mark_eV": -5.5, "upper_mark_eV": -3.3}, "In 5p": {"electrons_per_atom": 3.0, "centre_eV": -0.99, "lower_mark_eV": -4.2, "upper_mark_eV": -0.3}, "Al 3p": {"electrons_per_atom": 2.9, "centre_eV": -0.94, "lower_mark_eV": -3.6, "upper_mark_eV": -0.3}}, "states_at_the_fermi_level_per_eV_per_atom": 0.7, "mean_states_per_eV_per_atom_in_ranges_from_the_fermi_level": {"−1.5 to 0 eV": 0.97, "−0.3 to 0 eV": 0.78, "0 to 0.3 eV": 1.03, "0 to 1.5 eV": 1.5}, "shares_at_the_fermi_level_percent": {"Ba 5d": 64, "Al 3p": 10, "In 5p": 10, "In 5s": 1, "the rest": 15}, "states_at_the_fermi_level_per_eV_per_atom_of_its_element": {"Ba 5d": 0.6, "In 5s": 0.04, "In 5p": 0.56, "Al 3p": 0.58}}, "ground_state": {"method": "r²SCAN", "program": "our DFT code", "energy_above_hull_meV_per_atom": 60, "magnetic_order": "antiferromagnetic"}, "notes_on_the_results": {"notes": ["Within 1.5 eV of the Fermi level the density of states, per eV and atom and averaged over about 0.1 eV, is highest (2.30) at +1.30 eV. Within 1.5 eV of the Fermi level it is lowest (0.63) at the lower end of that range.", "The remaining notes are on the crystal's structure and ground state.", "Only some starts reach its moments, and DFT often gives such a metal moments that the real one lacks, so this one's may not be real.", "In its magnetic order, a distortion shifts atoms by up to 0.02 Å, which is averaged out in the structure that is given."]}, "run_times": {"this_property": ["Our DFT code, r²SCAN single point with density of states, 4 runs (16 atoms, 108 k-points, 726-point k-mesh for the density of states, spin-polarised): 6.0 to 21 min each on 16 vCPUs (AMD EPYC), summing to 53 min.", "Of these, the runs added for the analysis of the shells (methods run: r²SCAN) used 6.4 vCPU-hours.", "Of these, the runs added for the analysis of the Fermi level (methods run: r²SCAN) used 7.6 vCPU-hours.", "A calculation may also rest on runs that weren't added for it."]}}